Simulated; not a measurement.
{"material": "amorphous SiO₂/largely crystalline HfO₂ with an oxide layer of 75% Nb and 25% Ac", "family": "dipole layers between amorphous silica and largely crystalline hafnia", "design": {"dopant": "Ac", "codopant": "Nb", "share": 75}, "added_cations_1e14_per_cm2": {"Ac": 1.81, "Nb": 5.44}, "method": "Learned potentials made this structure. NEP89 quenched the two films, and PET-MAD relaxed them, and then, with every mass set to 25 u, melted the middle of the stack at 5000 K, held it at 3200 K for 4.5 ps, cooled it to 1400 K in 9 ps and then to 100 K, and relaxed it. r²SCAN at 500 eV (PAW, Γ point, dipole correction) then relaxed it for up to 12 steps, towards 0.12 eV/Å. Atoms tagged 0 stayed where the potentials put them, and those tagged 2 moved as one body. The undoped stacks' and crystalline oxides' values were calculated beforehand in the DFT code, with the same PAW files. A threshold shift is the vacuum step of a blank, which is the same stack with a layer of HfO₂, less this stack's.", "check_against_measurements": "This method missed its check: for six elements, differences between mean shifts were 0.32 V off, where 0.25 was allowed and predicting no change gives 0.44. That supports a large change's direction, and not its size. The other quantities are unchecked. No measured shift was compared for Ac. No measured shift was compared for Nb.", "limits": "There is no silicon channel, gate metal or fixed charge, and the layer was put at the interface by hand. The potentials have no explicit long-range electrostatics. PET-MAD's energies favour large dipoles more than r²SCAN's do, so it probably exaggerates differences between layers. The slab's free faces can set its gap. The melt's height is fixed by an assumed volume for each oxide, which the added thickness mostly repeats.", "note": "This is one small glass. Its step scatters from glass to glass by 0.6 to 1.2 V, depending on the layer, so only the mean of many is a prediction. A state's shares are as the DFT code divides it among the atoms, and another division would give other shares.", "zero_of_the_shifts": "The blank only adds HfO₂ to HfO₂, which should shift nothing, yet its vacuum step lies 0.26 ± 0.05 V from that of the stack with no layer, for an unknown cause. So the zero of these shifts is unsure by about that much, and those from the blank were mostly more negative than the measured ones. This layer's mean shift is negative from the blank and positive from the stack with no layer, so the calculation doesn't show which way it moves a threshold.", "threshold_shift_of_all_cells_V": {"mean": -0.181, "standard_error": 0.074, "cells": 128, "mean_from_the_stack_with_no_layer": 0.084}, "r2SCAN": {"vacuum_step_hafnia_less_silica_eV": -0.405, "slab_gap_eV": 3.63, "highest_filled_state_shares": {"O": 0.95, "Si": 0.0, "Hf": 0.05, "Nb": 0.0, "Ac": 0.0}, "lowest_empty_state_shares": {"O": 0.34, "Si": 0.0, "Hf": 0.02, "Nb": 0.62, "Ac": 0.01}, "threshold_shift_V": -1.218, "largest_force_left_eV_per_angstrom": 0.039, "dopants": {"Ac": {"effective_coordination_number": 6.43, "oxygen_bond_angstrom": 2.585, "share_of_its_oxygens_on_Si": 0.14, "share_of_its_oxygens_on_Hf": 0.43}, "Nb": {"effective_coordination_number": 4.09, "oxygen_bond_angstrom": 1.883, "share_of_its_oxygens_on_Si": 0.19, "share_of_its_oxygens_on_Hf": 0.29}}, "Si_O_Si_bridges": 46, "oxygens_on_one_Si": 4, "O_O_bonds": 0}, "structure_from_the_learned_potentials": {"cell_angstrom": [10.5, 10.5, 30.0], "elements": "O Si O Si O O O Si Si Si Si O O O O O O O Si O O O O O O O O Si Si O O O Si Si Si Si O O O O O Si O Si Si O O Si O O O Si Si Si O O Si O O O O O O O O O O Si Si O O Si O O O O Hf O Hf O Hf O O O O O O O Hf O O O O Hf O Hf Hf Hf Hf Hf O O O O O O O O Hf Hf O O O O O O O O Hf Hf O O Hf O Hf O O Hf O Hf O Hf O O Hf O Hf O Hf Hf O Hf O O O O Nb O O O Ac O O Nb O O Ac Nb Nb O O O O Nb O O O O Nb O", "tags": "11100011011101111000110011011101001011001111000111100000000100000100000112211211111112122112122122112222121111211122211212222222211211212212112211111111111111111111111111", "positions_angstrom": [[8.564, 5.105, 12.614], [2.567, 1.937, 12.183], [6.351, 2.636, 9.611], [8.991, 2.382, 6.498], [5.299, 9.043, 7.398], [9.316, 6.219, 5.412], [0.316, 2.49, 17.057], [8.061, 0.783, 11.686], [4.609, 7.704, 7.981], [2.071, 4.861, 11.462], [5.62, 2.399, 11.023], [1.978, 1.108, 10.869], [9.418, 9.768, 7.76], [9.144, 1.465, 12.677], [7.042, 5.387, 9.828], [4.005, 8.627, 12.095], [4.43, 5.057, 9.656], [3.86, 3.095, 8.286], [1.38, 1.75, 6.857], [6.755, 5.609, 5.405], [2.705, 3.583, 12.254], [4.373, 7.765, 9.6], [10.026, 8.776, 5.411], [5.055, 3.831, 6.146], [5.697, 3.875, 11.68], [8.515, 1.245, 10.195], [8.08, 2.36, 7.852], [4.117, 7.309, 11.156], [9.7, 5.831, 11.707], [9.644, 7.401, 12.114], [10.437, 7.407, 7.61], [6.49, 1.274, 11.859], [5.292, 5.45, 6.079], [2.692, 6.386, 6.43], [2.921, 1.268, 9.538], [8.342, 5.941, 9.038], [5.432, 6.463, 11.602], [9.548, 5.636, 10.087], [0.071, 2.704, 6.771], [8.96, 0.892, 5.794], [1.969, 4.302, 9.914], [10.472, 0.782, 13.331], [0.615, 5.148, 12.074], [9.714, 8.927, 11.607], [9.948, 10.167, 6.262], [8.339, 5.241, 7.597], [8.464, 3.611, 5.579], [7.447, 1.6, 9.056], [8.245, 9.662, 11.728], [0.172, 9.844, 12.564], [4.079, 2.029, 10.619], [4.161, 2.634, 6.764], [5.199, 0.071, 7.913], [8.218, 5.172, 5.978], [0.951, 0.298, 6.259], [2.693, 2.35, 6.092], [10.4, 7.28, 5.979], [2.547, 5.174, 7.523], [3.906, 0.121, 8.891], [10.227, 8.83, 10.049], [8.208, 7.57, 8.879], [5.4, 6.366, 7.446], [3.919, 6.022, 5.395], [6.625, 0.3, 8.62], [1.715, 1.569, 8.421], [1.315, 1.692, 13.235], [4.995, 1.237, 6.786], [9.597, 8.398, 8.61], [3.162, 4.442, 8.85], [3.12, 7.67, 7.324], [1.366, 6.71, 5.578], [5.712, 5.166, 10.673], [5.756, 9.751, 14.403], [1.772, 9.729, 24.6], [1.773, 6.231, 24.605], [2.453, 4.445, 18.907], [3.839, 4.434, 20.492], [1.77, 2.729, 24.601], [6.37, 9.52, 19.145], [0.021, 6.316, 20.842], [3.973, 1.033, 20.399], [2.629, 1.166, 18.635], [9.074, 0.294, 17.276], [5.278, 6.2, 20.908], [8.056, 2.514, 20.306], [4.177, 4.482, 22.591], [6.6, 9.643, 17.08], [9.426, 4.487, 22.59], [2.922, 7.98, 24.176], [5.296, 9.726, 20.922], [0.046, 9.64, 20.953], [9.43, 7.979, 22.592], [0.419, 8.027, 15.05], [2.919, 0.98, 24.173], [6.697, 0.982, 22.788], [1.336, 6.15, 19.182], [0.336, 9.729, 23.071], [5.587, 6.231, 23.075], [3.815, 7.953, 20.535], [9.133, 7.961, 20.423], [9.423, 0.986, 22.588], [1.452, 4.482, 22.786], [9.463, 9.733, 24.539], [9.461, 2.734, 24.541], [3.743, 4.063, 16.201], [9.464, 6.231, 24.547], [5.501, 0.94, 18.926], [8.394, 6.454, 15.326], [1.353, 9.735, 19.176], [9.09, 4.513, 20.421], [6.701, 4.482, 22.785], [2.736, 2.673, 20.7], [0.028, 2.787, 20.947], [7.699, 7.843, 18.769], [4.173, 0.981, 22.591], [7.024, 6.231, 24.604], [4.214, 9.732, 24.549], [7.711, 1.029, 14.957], [6.486, 2.857, 19.079], [8.168, 0.982, 24.173], [2.749, 6.155, 20.742], [4.214, 6.229, 24.544], [8.173, 7.98, 24.175], [1.456, 7.98, 22.785], [2.919, 4.479, 24.175], [7.02, 2.733, 24.602], [6.704, 7.98, 22.787], [5.583, 2.732, 23.075], [7.022, 9.73, 24.602], [9.305, 0.932, 20.567], [5.176, 4.392, 18.997], [5.584, 9.73, 23.076], [7.987, 6.254, 20.682], [8.033, 9.871, 20.276], [0.334, 2.732, 23.072], [7.685, 4.543, 18.887], [8.171, 4.482, 24.174], [1.448, 0.98, 22.784], [1.23, 2.793, 19.235], [0.336, 6.232, 23.075], [5.324, 2.696, 20.901], [6.43, 6.169, 19.176], [4.179, 7.987, 22.594], [4.21, 2.731, 24.543], [5.135, 7.947, 19.023], [2.379, 7.948, 19.113], [4.689, 5.497, 15.81], [7.225, 2.152, 17.225], [2.892, 9.596, 14.793], [10.323, 8.163, 18.808], [2.338, 1.336, 16.122], [3.774, 1.155, 12.988], [1.371, 6.6, 17.144], [9.233, 1.796, 16.277], [0.167, 0.961, 19.166], [6.052, 4.928, 14.521], [8.98, 8.425, 16.681], [6.348, 0.748, 16.126], [4.205, 9.865, 13.554], [3.495, 6.925, 15.315], [2.84, 6.307, 11.445], [10.459, 4.498, 18.998], [8.729, 3.572, 15.305], [1.913, 7.94, 16.001], [4.654, 1.314, 15.785], [2.799, 9.867, 20.608], [1.621, 9.556, 17.091], [10.351, 0.767, 14.957], [7.936, 4.982, 14.442], [5.806, 6.094, 17.143]]}, "structure_after_r2SCAN": {"cell_angstrom": [10.5, 10.5, 30.0], "elements": "O Si O Si O O O Si Si Si Si O O O O O O O Si O O O O O O O O Si Si O O O Si Si Si Si O O O O O Si O Si Si O O Si O O O Si Si Si O O Si O O O O O O O O O O Si Si O O Si O O O O Hf O Hf O Hf O O O O O O O Hf O O O O Hf O Hf Hf Hf Hf Hf O O O O O O O O Hf Hf O O O O O O O O Hf Hf O O Hf O Hf O O Hf O Hf O Hf O O Hf O Hf O Hf Hf O Hf O O O O Nb O O O Ac O O Nb O O Ac Nb Nb O O O O Nb O O O O Nb O", "tags": "11100011011101111000110011011101001011001111000111100000000100000100000112211211111112122112122122112222121111211122211212222222211211212212112211111111111111111111111111", "positions_angstrom": [[8.479, 4.912, 12.551], [2.405, 1.844, 12.234], [6.336, 2.645, 9.579], [8.991, 2.382, 6.498], [5.299, 9.043, 7.398], [9.316, 6.219, 5.412], [-0.056, 2.065, 17.058], [7.963, 0.711, 11.649], [4.609, 7.704, 7.981], [2.015, 4.804, 11.466], [5.573, 2.398, 10.977], [1.92, 1.094, 10.844], [9.418, 9.768, 7.76], [9.006, 1.361, 12.692], [7.018, 5.419, 9.812], [3.833, 8.605, 12.065], [4.425, 5.071, 9.628], [3.86, 3.095, 8.286], [1.38, 1.75, 6.857], [6.755, 5.609, 5.405], [2.585, 3.49, 12.265], [4.341, 7.75, 9.591], [10.026, 8.776, 5.411], [5.055, 3.831, 6.146], [5.668, 3.875, 11.636], [8.487, 1.233, 10.198], [8.08, 2.36, 7.852], [4.054, 7.294, 11.154], [9.605, 5.722, 11.708], [9.448, 7.3, 12.066], [10.437, 7.407, 7.61], [6.417, 1.259, 11.812], [5.292, 5.45, 6.079], [2.692, 6.386, 6.43], [2.91, 1.256, 9.554], [8.342, 5.941, 9.038], [5.399, 6.48, 11.587], [9.53, 5.568, 10.068], [0.071, 2.704, 6.771], [8.96, 0.892, 5.794], [1.964, 4.275, 9.905], [10.315, 0.642, 13.32], [0.561, 5.126, 12.069], [9.593, 8.824, 11.579], [9.948, 10.167, 6.262], [8.339, 5.241, 7.597], [8.464, 3.611, 5.579], [7.436, 1.606, 9.054], [8.136, 9.59, 11.631], [0.048, 9.726, 12.543], [4.054, 2.029, 10.569], [4.161, 2.634, 6.764], [5.199, 0.071, 7.913], [8.218, 5.172, 5.978], [0.951, 0.298, 6.259], [2.693, 2.35, 6.092], [10.4, 7.28, 5.979], [2.547, 5.174, 7.523], [3.906, 0.121, 8.891], [10.214, 8.774, 10.057], [8.208, 7.57, 8.879], [5.4, 6.366, 7.446], [3.919, 6.022, 5.395], [6.625, 0.3, 8.62], [1.715, 1.569, 8.421], [1.121, 1.599, 13.229], [4.995, 1.237, 6.786], [9.597, 8.398, 8.61], [3.162, 4.442, 8.85], [3.12, 7.67, 7.324], [1.366, 6.71, 5.578], [5.692, 5.187, 10.657], [5.62, 9.266, 14.288], [1.212, 9.193, 24.48], [1.213, 5.695, 24.484], [1.942, 3.945, 18.767], [3.317, 3.922, 20.36], [1.21, 2.193, 24.48], [5.892, 8.984, 19.005], [-0.505, 5.791, 20.726], [3.474, 0.507, 20.27], [2.182, 0.657, 18.538], [8.704, -0.14, 17.159], [4.746, 5.67, 20.781], [7.544, 1.952, 20.144], [3.617, 3.946, 22.471], [6.276, 9.142, 16.971], [8.866, 3.951, 22.47], [2.363, 7.444, 24.056], [4.789, 9.186, 20.786], [-0.478, 9.104, 20.844], [8.87, 7.443, 22.471], [0.14, 7.595, 14.795], [2.359, 0.444, 24.053], [6.138, 0.446, 22.667], [0.819, 5.663, 19.045], [-0.223, 9.193, 22.951], [5.028, 5.695, 22.955], [3.327, 7.427, 20.396], [8.616, 7.42, 20.322], [8.863, 0.45, 22.468], [0.892, 3.946, 22.666], [8.903, 9.197, 24.419], [8.901, 2.198, 24.42], [3.422, 3.42, 15.988], [8.905, 5.695, 24.426], [5.015, 0.401, 18.786], [8.048, 5.953, 15.288], [0.87, 9.205, 19.054], [8.569, 3.976, 20.304], [6.142, 3.947, 22.665], [2.224, 2.16, 20.59], [-0.518, 2.271, 20.836], [7.233, 7.3, 18.657], [3.613, 0.445, 22.47], [6.464, 5.695, 24.484], [3.654, 9.196, 24.428], [7.54, 0.484, 14.831], [5.981, 2.316, 18.936], [7.609, 0.446, 24.052], [2.218, 5.648, 20.606], [3.654, 5.693, 24.424], [7.613, 7.444, 24.055], [0.897, 7.445, 22.664], [2.359, 3.943, 24.054], [6.461, 2.197, 24.482], [6.144, 7.444, 22.666], [5.024, 2.196, 22.954], [6.463, 9.194, 24.481], [8.804, 0.393, 20.451], [4.672, 3.856, 18.876], [5.025, 9.194, 22.955], [7.457, 5.711, 20.581], [7.532, 9.346, 20.14], [-0.226, 2.196, 22.951], [7.182, 4.004, 18.768], [7.611, 3.946, 24.054], [0.888, 0.444, 22.664], [0.716, 2.292, 19.148], [-0.224, 5.696, 22.955], [4.81, 2.158, 20.768], [5.939, 5.636, 19.064], [3.619, 7.451, 22.473], [3.651, 2.195, 24.423], [4.662, 7.412, 18.881], [1.934, 7.428, 18.943], [4.315, 4.931, 15.645], [6.794, 1.649, 17.063], [2.656, 9.137, 14.751], [9.872, 7.626, 18.75], [2.057, 0.99, 16.097], [3.583, 0.996, 12.96], [0.771, 6.196, 16.985], [8.888, 1.38, 16.211], [-0.284, 0.438, 19.1], [5.755, 4.516, 14.37], [8.702, 7.915, 16.59], [6.104, 0.182, 15.923], [4.003, 9.708, 13.655], [3.077, 6.33, 15.261], [2.826, 6.225, 11.454], [9.947, 4.0, 18.898], [8.367, 3.116, 15.164], [1.534, 7.474, 15.862], [4.368, 0.635, 15.448], [2.294, 9.333, 20.488], [1.102, 9.056, 16.972], [10.182, 0.518, 14.925], [7.643, 4.556, 14.288], [5.352, 5.519, 17.016]]}, "run_times": ["melt and quench of 2 cells with the learned potential PET-MAD, 64 runs (170 atoms): 3,037 to 6,193 s each on 4 vCPUs (AMD EPYC, Intel Xeon).", "r²SCAN relaxation, 128 runs (170 atoms): 350 to 2,711 s each on 16 vCPUs (AMD EPYC, Intel Xeon).", "HSE06 single point, 4 runs (170 atoms): 1,071 to 3,193 s each on 16 vCPUs (AMD EPYC, Intel Xeon)."]}